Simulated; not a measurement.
{"formula": "LaAu5", "space_group": "P6/mmm", "property": "optical response and colour of a metal", "method": {"name": "r²SCAN", "program": "dft", "known_error": "In our tests on 21 metals, its reflectance near 633 nm missed the measured one by 4 percentage points in the median, but by 19 to 28 in copper, TiN and AuAl₂, and in an earlier test by 38 in VN."}, "notes": ["The spectrum is that of independent particles, without local fields or spin–orbit coupling. The free electrons' damping isn't calculated, but taken as 0.1 eV. The transitions between bands are smeared by 0.1 eV, and their lifetimes, which would smooth peaks and dips, are left out.", "A reflectance is a flat surface's at normal incidence, and the colour is that of its mirror reflection in daylight. They and ε are means over polarisations. The film is free-standing and has that mean ε, and the sunlight is AM1.5G. The sphere is far smaller than the wavelength, and a value for a range is a mean over photon energy.", "r²SCAN puts the filled d bands of Au too high, so any transitions from them begin too low, in a true metal by some tenths of an eV. r²SCAN misplaces the f levels of La, so the transitions from or to them are unreliable.", "The lowest plasmon is taken as the first energy at which ε₁ rises through zero with an ε₂ under 2, or under 5 if that zero is sharp. The strongest peak of energy loss can lie far higher. Over 8 eV ε₁ often grazes zero, so the plasmon can be many eV wide, and another zero could have counted. Its energy hasn't been tested against measurement."], "caution": "The crystal's structure or ground state is in some doubt; see the notes after the results.", "structure": {"cell": {"a": 5.561, "c": 4.727}, "sites": [["La", "1a", 0, 0, 0], ["Au", "2c", "1/3", "2/3", 0], ["Au", "3g", 0.5, 0, 0.5]], "relaxed_in": "r²SCAN", "starting_structure": "a calculated one from the Open Quantum Materials Database"}, "values": {"unscreened_plasma_energy_of_free_electrons_eV": 5.13, "least_unscreened_plasma_energy_over_polarisations_eV": 3.85, "polarisation_of_plasmon_and_onset": "along c", "lowest_plasmon_eV": 21.29, "interband_onset_eV": null, "reflectance_percent": {"450 nm": 45, "550 nm": 49, "633 nm": 58, "650 nm": 59}, "permittivity_at_633_nm": {"ε1": -5.2, "ε2": 11}, "interband_ε2": {"0.5 eV": 72, "0.75 eV": 53, "1 eV": 28, "1.25 eV": 19, "1.5 eV": 12, "2 eV": 10, "3 eV": 9.0, "5 eV": 6.2}, "plasmonic_quality_−ε1/ε2_at_633_nm": 0.48, "colour_CIELAB": {"L*": 76, "a*": 7, "b*": 6, "C*": 9}, "sunlight_absorbed_by_an_opaque_piece_percent": 37, "daylight_through_a_10_nm_film_percent": 42, "width_of_hyperbolic_range_eV": 0.0, "absorption_of_a_small_sphere_in_water_um2_per_um3": {"400 to 700 nm": 26, "700 to 1350 nm": 5.6}, "mean_interband_ε2_from_800_to_2500_nm": 34}, "ground_state": {"method": "r²SCAN", "program": "dft", "energy_above_hull_meV_per_atom": 66, "magnetic_order": "none"}, "notes_on_the_results": {"notes": ["The free electrons' plasma energy is 5.13 eV (3.8 across c and 7.0 along c). The plasmon is given for light polarised along c, where the crystal conducts best. That polarisation's ε₁ first rises through zero at 3.15 eV, but with an ε₂ of 5.3 that is too damped to count as a plasmon. The lowest zero that is sharp, or has little loss, is the plasmon at 21.29 eV.", "Up to 8 eV, the mean ε₂ of the transitions between bands has a local peak of 10 at 4.0 eV. For light polarised along c, the ε₂ of the transitions between bands is already over 1 at 0.3 eV, the lowest energy that is looked at, so no onset is given. A clear window, in which it stays under 1 just above the plasmon, is looked for only where the plasmon lies under 5 eV.", "At 633 nm, by axis, ε is −3.0 + 13i across c and −9.6 + 7.0i along c. Depending on the polarisation, it reflects 52% across c and 72% along c, a contrast of 20 points.", "Between 0.5 and 5 eV, a small sphere of it in water absorbs with its most prominent peak at 3.36 eV, where its cross-section for each volume is 38 μm² per μm³ and ε is −0.44 + 7.9i for the polarisation that absorbs most. By 5 eV that cross-section has risen further, to 70. The sphere's plasmon needs ε₁ near −3.5 and a small ε₂.", "From 6.84 eV to 7.86 eV, ε₁ is negative for one polarisation and positive for another, and that is the widest of several such stretches. But to count as hyperbolic it has to be larger in size than ε₂ in both, and no such range is 0.05 eV wide. Within that stretch it comes nearest at 7.60 eV, where ε is −0.54 + 3.4i across c and 0.51 + 3.1i along c.", "The remaining notes are on the crystal's structure and ground state.", "Another structure of this formula, one from OQMD in space group F-43m, lies 40 meV per atom below the crystal."]}, "run_times": {"this_property": ["r²SCAN single point with independent-particle optics (6 atoms, 576 k-points, 103 bands, k·p interpolation between the k-points): 56 s on 4 vCPUs (Intel Xeon)."]}}